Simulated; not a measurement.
{"formula": "LiO3", "space_group": "Imm2", "property": "electric field gradients and quadrupole couplings", "method": {"name": "r²SCAN", "program": "dft", "known_error": "In our tests on 74 crystals, none a known magnet or with a U, 83 quadrupole couplings lay typically 10% from the measured ones, but small ones can be far off, and in four salts with nearly degenerate d orbitals Fe's Mössbauer splittings were mostly 1.6 to 3 times too large."}, "notes": ["The gradients are for atoms at rest. Vzz is the tensor's principal value of largest size. A coupling is the size of eQVzz/h, for the isotope's tabulated quadrupole moment Q (Stone, IAEA, INDC(NDS)-0833, 2021). A site's number counts its element's sites in the structure's order.", "The gradients are those of the magnetic state, whose order, uneven filling of the orbitals or slight distortion can give a site a gradient or an asymmetry that the structure's symmetry forbids. Where it makes a site's atoms differ, the largest is given. An NQR line leaves out the hyperfine field of that order, which would split it.", "The remaining notes are on the crystal's structure and ground state.", "r²SCAN can choose the wrong magnetic order, or give one to a crystal that really has none."], "caution": "The crystal's structure or ground state is in some doubt; see the notes after the results.", "structure": {"cell": {"a": 2.898, "b": 4.953, "c": 5.413}, "sites": [["Li", "2a", 0, 0, 0], ["O", "2a", 0, 0, 0.5024], ["O", "4d", 0, 0.2231, 0.6422]], "relaxed_in": "r²SCAN", "starting_structure": "a calculated one from the Open Quantum Materials Database"}, "values": {"sites": {"Li": {"Vzz_1e21_V_per_m2": -0.064, "asymmetry": 0.32, "Vzz_axis": "along b", "isotope": "7Li", "quadrupole_coupling_size_MHz": 0.062, "highest_NQR_line_MHz": 0.031}, "O1": {"Vzz_1e21_V_per_m2": 18.7, "asymmetry": 0.66, "isotope": "17O", "quadrupole_coupling_size_MHz": 11.6, "highest_NQR_line_MHz": 3.24}, "O2": {"Vzz_1e21_V_per_m2": 28.5, "asymmetry": 0.42, "isotope": "17O", "quadrupole_coupling_size_MHz": 17.6, "highest_NQR_line_MHz": 5.13}}}, "ground_state": {"method": "r²SCAN", "program": "dft", "energy_above_hull_meV_per_atom": 118, "magnetic_order": "antiferromagnetic"}, "notes_on_the_results": {"notes": ["The remaining notes are on the crystal's structure and ground state.", "Where a spin is spread over several atoms, as here, the gap in r²SCAN was typically about half of HSE06's in our tests."]}, "run_times": {"this_property": ["r²SCAN single point with electric field gradients (8 atoms, 480 k-points, spin-polarised): 36 s on 4 vCPUs (AMD EPYC)."]}}